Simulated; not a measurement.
{"formula": "CdIn4As4S", "space_group": "R3m", "property": "infrared spectrum", "method": {"name": "r²SCAN+rVV10, from the harmonic vibrations at Γ and the Born charges, with the response to a field in r²SCAN", "program": "dft", "known_error": "In our tests of r²SCAN on 200 measured infrared and Raman lines of 41 crystals, half of the frequencies were within 1.6% and nine in ten within 7%, soft ones worst, but no intensity was compared with a measurement."}, "notes": ["By symmetry, the optical modes are 9A1 + 9E, seen in both Raman and infrared spectra.", "Only a few kinds of bond are examined in naming a mode's motion, so it may also stretch others.", "The lines are at their harmonic, transverse frequencies. Stability away from Γ wasn't calculated. Intensities are areas, averaged over directions and for a mole of the formula as it's written. A relative one has the largest as 100. Brackets give the direction of the field that is absorbed. Only the main shares of the kinetic energy are given."], "caution": "Some of these results are doubtful; see the notes after them.", "structure": {"cell": {"a": 4.275, "c": 52.262}, "sites": [["Cd", "3a", 0, 0, 0], ["In", "3a", 0, 0, 0.1996], ["In", "3a", 0, 0, 0.3983], ["In", "3a", 0, 0, 0.6003], ["In", "3a", 0, 0, 0.7988], ["As", "3a", 0, 0, 0.1489], ["As", "3a", 0, 0, 0.5496], ["As", "3a", 0, 0, 0.7481], ["As", "3a", 0, 0, 0.9504], ["S", "3a", 0, 0, 0.3504]], "relaxed_in": "r²SCAN+rVV10", "starting_structure": "a calculated one from the Materials Project"}, "values": {"infrared_active_lines": 18, "strongest_line_cm-1": null}, "ground_state": {"method": "r²SCAN+rVV10", "program": "dft", "energy_above_hull_meV_per_atom": 13, "magnetic_order": "none"}, "notes_on_the_results": {"notes": ["In r²SCAN+rVV10 the least direct gap is only 0.16 eV, under our limit of 0.3 eV, below which the response to a field may not be converged. So the spectrum's numbers are only as calculated, and none but the number of lines counts as a value.", "The second strongest line, at 210 cm⁻¹, is 88% as strong as the strongest, so a small error could make them change places.", "The Born charges, as means over directions and each element's atoms, are 2.34 for Cd, 2.56 for In, −2.41 for As and −2.91 for S. A line's dipole needn't follow from the mean Born charges, since their principal values run from −3.99 to −2.37 for S.", "The highest longitudinal wave lies at 322 cm⁻¹.", "The remaining notes are on the crystal's structure and ground state.", "In r²SCAN+rVV10, a gap as narrow as this crystal's is often half the real one, or less."]}, "run_times": {"this_property": ["r²SCAN+rVV10 finite-difference Γ-point phonons with their ground state (10 atoms, 169 k-points): 2.5 min on 16 vCPUs (AMD EPYC).", "r²SCAN DFPT permittivity and Born charges with their ground state (10 atoms, 169 k-points, 1,352-point k-mesh for the density and further k-points of its own for the field's response): 3.3 min on 16 vCPUs (AMD EPYC).", "Together these used 93 vCPU-minutes."]}}